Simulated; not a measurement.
{"fragment": "cyclo[CCHCHCHCH]", "formula": "C5H4", "face": "Ir(111)", "about": "Part of a network of reactions for the thermal atomic layer deposition of Ir on itself. The slab was cut from the crystal at rev-vdW-DF2's lattice (a = 3.859 Å), and is 11.1 Å thick, with its lowest 67% of atoms held. In rev-vdW-DF2's tests of this slab with Cl, CO and an adatom, a finer k-mesh than the energies' moved an energy of adsorption by up to 0.02 eV (1.0%), a wider cell (where the site was the same) by 0.05 eV (2.3%), and more held layers by 0.06 eV (2.9%), where the percentages are of those energies' mean size.", "method": "Plane-wave PAW DFT. rev-vdW-DF2 made the structures and vibrations, from starts that learned potentials proposed, and r²SCAN+rVV10, optB88-vdW and RPBE are single points on those structures. optB88-vdW is close kin to rev-vdW-DF2, so their agreement shows little, and RPBE has no dispersion, so it binds large fragments too weakly. A star marks what is adsorbed. Each fragment is alone in its cell on a clean face, where a film that grows is crowded and rough. Energies are electronic, with no zero-point energy unless they say so. The slab is Ir96, with its lowest 64 atoms held, in a cell of 1.03 nm² by 27.5 Å, with a dipole correction. Its k-mesh is 2×2 shifted for structures and 3×3 shifted for energies, which are extrapolated from a Gaussian smearing of 0.2 eV. Each energy had a search for lower electronic states. rev-vdW-DF2's also tested for a magnet, and the other methods have spin only where it found one. Free molecules and solids were relaxed in rev-vdW-DF2 too, in cells and meshes of their own, and each method has one cutoff for them and the slab. Atoms count as bonded within 1.22 times the sum of their covalent radii plus 0.1 Å, and hollows of different stacking aren't told apart. Wavenumbers are with the slab held still, so by the reduced mass the stretch of a bond to one of its atoms is too low, by up to about half where that atom is much the lighter.", "search": "The learned potential PET-MAD relaxed 112 starts, which were made by docking it at random sites. It then tried 96 changes to the lowest. Another learned potential relaxed 144 more starts. DFT relaxed 5 of the proposed structures.", "known_errors": ["Against 9 binding energies of H, O and small molecules on Ru, Rh and Ir, derived from measurements, the mean absolute error was 0.33 eV (29% of the mean size) in rev-vdW-DF2, 0.49 (43%) in r²SCAN+rVV10, 0.33 (29%) in optB88-vdW and 0.29 (25%) in RPBE. In rev-vdW-DF2, all of them were too strong. RPBE's error is mostly that of NH₃ and two alkanes, which it binds too weakly or not at all. In rev-vdW-DF2, 7 differences between them of over 0.2 eV (0.61 on average) were 25% off, and 100% had the right sign. So rev-vdW-DF2 missed our pass mark (0.2 eV and 25%, with differences under 50% off and 85% right in sign). Trends between faces are barely tested. No measured case had a halogen, a precursor or a large ligand, or was on Mo or a compound.", "A random 75 early fragments were searched again, about three times as hard and from another seed. In rev-vdW-DF2 that found a state over 0.1 eV lower (3% of a mean formation energy) in 6 of them, by at most 0.8 eV. The larger ones among them had had about 50 to 65 starts on PET-MAD, where later ones have 112."], "first_starts_that_became_something_else_on_PET-MAD": {"CCHCHCHC* + H*": 5, "cyclo[CCHCCHCH]* + H*": 3, "cyclo[CCCHCCH]* + 2 H*": 1}, "formation_energy_eV": {"reaction": "5 CH4(g) → cyclo[CCHCHCHCH]* + 8 H2(g)", "rev-vdW-DF2": 4.77, "r²SCAN+rVV10": 5.23, "optB88-vdW": 4.94, "RPBE": 6.67, "range": "1.90 eV, 35% of their mean size (0.46 eV without RPBE)", "signs": "agree"}, "in_rev-vdW-DF2": {"bonded": "C to 2 Ir; C to 1 Ir (×4)", "bonds_to_the_slab_Å": {"C1–Ir(s)": [2.04, 2.34], "C2–Ir(s)": [2.08], "C4–Ir(s)": [2.22], "C6–Ir(s)": [2.3], "C8–Ir(s)": [2.13]}, "own_bonds_Å": {"C1–C2": 1.5, "C2–H3": 1.1, "C2–C4": 1.52, "C4–H5": 1.1, "C4–C6": 1.48, "C6–H7": 1.09, "C1–C8": 1.46, "C6–C8": 1.44, "C8–H9": 1.09}, "bader_charge_e": -0.27, "bader_charges_e": {"C1": -0.2, "C2": -0.1, "H3": 0.06, "C4": -0.08, "H5": 0.06, "C6": -0.07, "H7": 0.07, "C8": -0.09, "H9": 0.09}, "work_function_eV": {"clean": 5.75, "with_it": 4.83}, "d_band_centre_of_the_bonded_atoms_when_clean_eV": -2.13, "largest_move_of_a_slab_atom_Å": 0.18, "wavenumbers_cm-1": "152 189 222 309 433 437 579 638 736 756 828 842 875 886 903 928 985 1027 1096 1157 1226 1279 1312 3017 3028 3078 3089", "poses_and_their_eV_above_it_on_the_structures_mesh": [["C to 2 Ir; C to 1 Ir (×4)", 0.0], ["C to 3 Ir; C to 1 Ir (×2)", 0.01], ["C to 3 Ir; C to 1 Ir (×4)", 0.04], ["C to 3 Ir; C to 1 Ir (×4)", 0.07]], "structure_Å": "C1 0.00 0.00 1.72; C2 -1.00 1.10 1.97; H3 -1.85 0.90 2.63; C4 -0.19 2.38 2.14; H5 -0.55 3.14 2.84; C6 1.20 1.92 2.27; H7 2.01 2.56 2.63; C8 1.30 0.49 2.19; H9 2.13 -0.13 2.53; Ir(s) -0.15 -1.32 0.17; Ir(s) 1.36 1.05 0.14; Ir(s) -1.57 1.07 -0.03; Ir(s) -0.16 3.39 0.16"}, "run_times": ["a search for a fragment's poses with the learned potential PET-MAD (105 atoms): 1,195 s on 16 vCPUs (AMD EPYC).", "relaxations with a learned potential, and not DFT (105 atoms): 26 s on one shared H100.", "rev-vdW-DF2 relaxation of a slab, 6 runs (96 to 105 atoms): 58 to 173 s each on 16 vCPUs (AMD EPYC).", "rev-vdW-DF2 single point on a slab, with a search for lower electronic states, 4 runs (96 to 105 atoms): 30 to 713 s each on 16 vCPUs (AMD EPYC).", "r²SCAN+rVV10 single point on a slab, with a search for lower electronic states, 2 runs (96 to 105 atoms): 206 to 277 s each on 16 vCPUs (AMD EPYC).", "optB88-vdW single point on a slab, with a search for lower electronic states, 2 runs (96 to 105 atoms): 52 to 100 s each on 16 vCPUs (AMD EPYC).", "RPBE single point on a slab, with a search for lower electronic states, 2 runs (96 to 105 atoms): 39 to 99 s each on 16 vCPUs (AMD EPYC).", "rev-vdW-DF2 force constants of an adsorbate by finite differences in the DFT code, 2 runs (105 atoms): 750 to 834 s each on 16 vCPUs (AMD EPYC)."]}